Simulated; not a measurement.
{"formula": "AgInTeSe", "space_group": "Cc", "property": "point defect", "of": {"defect": "interstitial H"}, "method": {"name": "r²SCAN+rVV10 supercell at one k-point, searched from several starting structures in PBEsol, corrected for its size, and set against HSE06's band edges", "program": "VASP 6.6.1, with our DFT code for the band edges and the permittivity, and pydefect 0.10.1 for the correction", "known_error": "Hydrogen's levels were 0.07 eV from measured ones on average in eight semiconductors; formation energies were 0.5 eV off for Schottky and Frenkel pairs, nearly all in halides, and a like calculation of neutral oxygen vacancies was 0.8 eV off."}, "notes": ["Charges from +1 to −1 were calculated, in a supercell of 48 atoms whose images lie 11.7 Å apart. There, at one mean-value k-point, away from Γ, VASP relaxed twelve defect structures with PBEsol, and then, with r²SCAN+rVV10, the best at each charge that the defect held. A relaxation stops, often at its first step in the second functional, once it is predicted to gain under 4 meV more in the first or 8 meV in the second, and that gain is counted. One that runs out of steps may have up to 50 meV left. The size correction (after Kumagai and Oba) uses a static permittivity of 10.3 to 11.2 by axis, from our DFT code's perturbation theory with r²SCAN. That functional gives this crystal a direct gap of only 0.48 eV, so the permittivity is a rough one, from a coarse k-mesh that avoids the points of high symmetry.", "H₂ is taken as no richer than at 1000 K and 1 bar, and all else is at 0 K.", "The remaining notes are on the crystal's structure and ground state.", "r²SCAN+rVV10 puts Cu's and Ag's filled d levels too high, so such a compound's gap is typically 0.6 to 1.1 eV too narrow, and can close.", "With spin–orbit coupling a gap in r²SCAN+rVV10 is usually too narrow, so it needn't be nearer the real one than the gap without."], "caution": "Some of these results are doubtful; see the notes after them.", "values": {"host_band_gap_eV": 0.92, "stable_charges": [1, -1], "further_charges_may_be_stable": true, "transition_levels": [{"charges": "+1/-1", "above_valence_band_eV": 0.9, "below_conduction_band_eV": 0.02}], "formation_energy_with_fermi_level_at_valence_band_top_eV": {"+1": 0.98, "-1": 2.78}, "formation_energy_with_fermi_level_in_mid_gap_eV": 1.44, "growth_for_these_energies": {"favours_the_defect": "most", "chemical_potentials_from_elements_at_0_K_eV": {"H": -0.71}, "in_equilibrium_with": ["H₂ gas at 1000 K and 1 bar"]}}, "structure": {"cell": {"a": 8.888, "b": 8.899, "c": 7.527, "beta": 125.23}, "sites": [["Ag", "4a", 0, 0.1396, 0], ["In", "4a", 0.0198, 0.383, 0.4984], ["Te", "4a", 0.135, 0.1214, 0.7482], ["Se", "4a", 0.1362, 0.3796, 0.2495]], "relaxed_in": "r²SCAN+rVV10", "starting_structure": "a calculated one from the Open Quantum Materials Database"}, "ground_state": {"method": "r²SCAN+rVV10", "program": "our DFT code", "energy_above_hull_meV_per_atom": 7, "magnetic_order": "none"}, "notes_on_the_results": {"notes": ["Aligned by the mean electrostatic potential, HSE06's valence-band top lies 0.29 eV below r²SCAN+rVV10's, and its conduction-band bottom 0.20 eV above r²SCAN+rVV10's, whose gap is 0.43 eV with the supercell's settings. These values leave out spin–orbit coupling, which narrows the ground state's gap by 0.10 eV. Unless it is said below, a deep level stays put while those edges move, so its depth changes by that edge's shift.", "The level (+1/−1) takes more than one electron at once, but there the charge 0 lies 0.01 eV higher by a hydrogen-like estimate, so near that a negative U isn't shown.", "At a charge of +1, it has 1 Se at 1.53 Å. At a charge of −1, it has 1 In at 1.85 Å and 1 Ag at 2.06 Å, and one In atom has moved 0.7 Å towards it.", "The level (+1/−1) lies so near the conduction-band bottom that the charge −1 may not be stable. Only its likeliest places were calculated, so a lower one may have been missed. Only the nearest neighbours are listed, so longer bonds may be left out."]}, "run_times": {"this_property": ["Our DFT code, r²SCAN single point, 2 runs (8 atoms): 12 s (36 k-points) and 30 s (180 k-points) on 4 vCPUs (AMD EPYC).", "Our DFT code, r²SCAN single point with band energies (8 atoms, 100 k-points, bands at 146 k-points): 18 s on 16 vCPUs (AMD EPYC).", "Our DFT code, r²SCAN single point with band energies (8 atoms, 100 k-points, bands at 5 k-points): 19 s on 4 vCPUs (AMD EPYC).", "Our DFT code, HSE06 single point with band energies (8 atoms, 75 k-points, bands at 1 k-point): 2.7 min on 16 vCPUs (AMD EPYC).", "Our DFT code, HSE06 single point (8 atoms, 75 k-points): 2.3 min on 16 vCPUs (AMD EPYC).", "Our DFT code, r²SCAN single point with band energies (8 atoms, 75 k-points, bands at 4 k-points): 14 s on 4 vCPUs (AMD EPYC).", "Our DFT code, r²SCAN DFPT permittivity and Born charges with their ground state (8 atoms, 32 k-points): 2.3 min on 16 vCPUs (AMD EPYC).", "Our DFT code, r²SCAN DFPT Γ-point phonons with their ground state (8 atoms, 32 k-points): 12 min on 16 vCPUs (AMD EPYC).", "pydefect, finite-size charge corrections, 14 runs: 2 to 4 s each on 4 vCPUs (AMD EPYC), summing to 31 s.", "Its runs, timed or not, include those on the perfect crystal, and any on an element, but not those behind its hull of competing phases."]}}